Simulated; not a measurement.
{"formula": "La2CdIn", "space_group": "Fm-3m", "property": "orbital make-up of the electronic states", "method": {"name": "r²SCAN, with Löwdin's projections of the states", "program": "our DFT code", "known_error": "In our tests on 61 crystals, our DFT code and VASP agreed within 0.05 eV on a centre and 1 point on a share nine times in ten, but another choice of orbitals often changes a share by 10 to 60% of itself, and typically moves a centre by 0.1 eV, or by 0.3 for an early metal's d and 0.7 for a metal's p."}, "notes": ["Our DFT code projects the states on free atoms' orbitals, made orthogonal by Löwdin's method, and our own script averages over energy, so counts and shares are approximate.", "A shell's centre is the mean energy of the middle 80% of its filled states, over all its element's atoms, and its marks are the means around their 10% and 90% points. Its count includes its share of the bonds, so a formally empty shell has one too.", "In our tests against measurement (in arXiv:1505.05245 and arXiv:2007.11150), r²SCAN put the d states of Zn and Cd 1.6 to 3.2 eV too high.", "Energies are from the Fermi level, and states are counted down to −12 eV, or −17 for La 5d, Cd 4d, In 5s and In 5p. A shell may have gaps between its marks, so its centre is a mean and needn't be a level. Weight in a distant band can pull a mark far out, and the centre too.", "Densities of states are of both spins, and are converged to about 5%, except beside narrow peaks and in dips. Those at the Fermi level are averaged over about 0.1 eV, so beside a steep edge they take in its tail.", "The rest of the states lies in shells that aren't named, such as most elements' outer s, or in no orbital, as between the atoms. Most metals' empty p shells aren't projected on, so their neighbours' counts and shares take in part of that weight.", "The d shell of La is wide enough to take in part of the neighbours' states, so its weight in the filled states and at the Fermi level can be too high.", "The f shell of La is empty in the free atom, so its count is mixed in from other states, and its weight in the filled states and at the Fermi level depends much on the projection.", "These states are calculated without spin–orbit coupling, which would split In 5p."], "caution": "The crystal's structure or ground state is in some doubt; see the notes after the results.", "structure": {"cell": {"a": 7.904}, "sites": [["La", "8c", 0.25, 0.25, 0.25], ["Cd", "4a", 0, 0, 0], ["In", "4b", 0.5, 0.5, 0.5]], "relaxed_in": "r²SCAN", "starting_structure": "a calculated one from the Materials Project"}, "values": {"filled_shells": {"La 5d": {"electrons_per_atom": 2.3, "centre_eV": -1.58, "lower_mark_eV": -4.6, "upper_mark_eV": -0.2}, "La 4f": {"electrons_per_atom": 0.1, "centre_eV": -0.92, "lower_mark_eV": -3.3, "upper_mark_eV": -0.2}, "Cd 4d": {"electrons_per_atom": 9.9, "centre_eV": -9.03, "lower_mark_eV": -9.1, "upper_mark_eV": -9.0}, "In 5s": {"electrons_per_atom": 1.2, "centre_eV": -5.3, "lower_mark_eV": -6.0, "upper_mark_eV": -3.8}, "In 5p": {"electrons_per_atom": 2.3, "centre_eV": -1.28, "lower_mark_eV": -3.1, "upper_mark_eV": -0.4}}, "states_at_the_fermi_level_per_eV_per_atom": 0.56, "mean_states_per_eV_per_atom_in_ranges_from_the_fermi_level": {"−1.5 to 0 eV": 0.85, "−0.3 to 0 eV": 0.72, "0 to 0.3 eV": 0.7, "0 to 1.5 eV": 1.26}, "shares_at_the_fermi_level_percent": {"La 5d": 74, "In 5p": 6, "La 4f": 6, "In 5s": 2, "the rest": 12}, "states_at_the_fermi_level_per_eV_per_atom_of_its_element": {"La 5d": 0.82, "La 4f": 0.07, "Cd 4d": 0.007, "In 5s": 0.034, "In 5p": 0.14}}, "ground_state": {"method": "r²SCAN", "program": "our DFT code", "energy_above_hull_meV_per_atom": 0, "magnetic_order": "ferromagnetic"}, "notes_on_the_results": {"notes": ["Within 1.5 eV of the Fermi level the density of states, per eV and atom and averaged over about 0.1 eV, is highest (2.47) at the upper end of that range. Within 1.5 eV of the Fermi level it is lowest (0.56) at the Fermi level.", "The remaining notes are on the crystal's structure and ground state.", "DFT often gives a metal weak moments that the real one lacks, so this one's may not be real."]}, "run_times": {"this_property": ["Our DFT code, r²SCAN single point with density of states (4 atoms, 8×8×8 k-mesh, 15×15×15 k-mesh for the density of states, spin-polarised): 23 s on 4 vCPUs (AMD EPYC)."]}}